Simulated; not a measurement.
{"formula": "Ge(SeO3)2", "space_group": "P2_1/c", "property": "point defect", "of": {"defect": "F on O's site", "site": ["O", "4e", 0.2882, 0.7128, 0.5872]}, "method": {"name": "DD-RSH-CAM supercell at one k-point, with the atoms held where r²SCAN left them after a search in PBEsol, and corrected for its size", "program": "VASP 6.6.1, with our DFT code for the band gap and the permittivities, and pydefect 0.10.1 for the correction", "known_error": "Seventeen donors' levels were 0.19 eV from measured ones on average, but the six deeper than 0.1 eV were 0.4 off and the worst 1.7."}, "notes": ["Only the nearest neighbours are listed, so longer bonds may be left out.", "In our tests on nine oxides of Zn, Cd or main-group metals, DD-RSH-CAM's gap was always wider than the measured one, by 0.7 eV on average. So this gap may be too wide, and levels may lie nearer one edge or both than is given.", "The remaining notes are on the crystal's structure and ground state.", "The gap in r²SCAN is typically 20 to 30% too narrow, by our tests."], "caution": "Some of these results are doubtful; see the notes after them.", "structure": {"cell": {"a": 5.067, "b": 6.879, "c": 8.83, "beta": 124.1}, "sites": [["Ge", "2a", 0, 0, 0], ["Se", "4e", 0.3106, 0.1727, 0.7964], ["O", "4e", 0.1951, 0.0891, 0.242], ["O", "4e", 0.2882, 0.7128, 0.5872], ["O", "4e", 0.2839, 0.1604, 0.9828]], "relaxed_in": "r²SCAN", "starting_structure": "a calculated one from the Materials Project"}, "values": {"host_band_gap_eV": 7.81, "stable_charges": [1, 0, -1], "transition_levels": [{"charges": "+1/0", "above_valence_band_eV": 3.69, "below_conduction_band_eV": 4.11}, {"charges": "0/-1", "above_valence_band_eV": 5.46, "below_conduction_band_eV": 2.34}]}, "ground_state": {"method": "r²SCAN", "program": "our DFT code", "energy_above_hull_meV_per_atom": 0, "magnetic_order": "none"}, "notes_on_the_results": {"notes": ["Charges from +1 to −1 were calculated, in a supercell of 72 atoms whose images lie 10.1 Å apart. There, at one mean-value k-point, away from Γ, VASP relaxed 14 defect structures with PBEsol, and then, with r²SCAN, the best at each charge that the defect held. A relaxation stops, often at its first step in the second functional, once it is predicted to gain under 4 meV more in the first or 8 meV in the second, and that gain is counted. One that runs out of steps may have up to 50 meV left. The size correction (after Kumagai and Oba) uses a static permittivity of 6.4 to 8.9 by axis. Of three sites it is on the one that is lowest at a charge of +1, by 0.03 and 0.09 eV in PBEsol. Its other charges were started only there, and on another site its levels may differ.", "VASP then ran DD-RSH-CAM on three of the defect's structures and on the perfect cell, with the atoms held. Those are the states that were stable in r²SCAN or might become so, and the hybrid hasn't tested any other charge. The valence-band top is the perfect cell's highest level, moved by r²SCAN's step from its k-point to the true top, and the gap of 7.8 eV is DD-RSH-CAM's by our DFT code. DD-RSH-CAM's share of exact exchange falls from 100% at short range to 30% at long range, which is the inverse of the crystal's electronic permittivity, and is half way between at 0.4 Å.", "As the Fermi level rises through the gap, the defect's charge goes from +1 to 0, then −1. (+1/0) lies 3.69 eV above the valence-band top and 4.11 eV below the conduction-band bottom. (0/−1) lies 5.46 eV above the valence-band top and 2.34 eV below the conduction-band bottom.", "Counting from the valence-band top, the study from r²SCAN's energies, in HSE06's gap of 5.8 eV, has (+1/0) at 2.69 eV; (0/−1) at 4.19 eV. That puts (+1/0) 3.14 eV and (0/−1) 1.64 eV below HSE06's conduction-band bottom.", "At a charge of +1, it has 1 Se at 1.86 Å and 1 Ge at 2.14 Å, where O had 1 Se at 1.71 Å and 1 Ge at 1.90 Å. At a charge of 0, with one unpaired electron and 69% of the atoms' spin on one Se, it has 1 Ge at 1.80 Å, where O had 1 Se at 1.71 Å and 1 Ge at 1.90 Å (of which 1 Se is now 2.55 Å away). At a charge of −1, it has 1 Ge at 1.78 Å, where O had 1 Se at 1.71 Å and 1 Ge at 1.90 Å (of which 1 Se is now 2.88 Å away), and one Se atom has moved 1.0 Å away from the defect's site.", "At a charge of +1, DD-RSH-CAM leaves a force of 1.4 eV/Å, net of any in the perfect cell, on an atom, so that state might gain up to some tenths of an eV by relaxing."]}, "run_times": {"this_property": ["Our DFT code, r²SCAN DFPT permittivity and Born charges with their ground state (18 atoms, 40 k-points, further k-points of its own for the field's response): 12 s on 16 vCPUs (AMD EPYC).", "Our DFT code, RPA@r²SCAN dielectric matrix at one q-point with its ground state (18 atoms, 2 k-points, 1,063 empty bands, 150 eV screening cutoff): 24 s on 16 vCPUs (AMD EPYC).", "Our DFT code, DD-RSH-CAM single point (18 atoms, 24 k-points): 55 s on 16 vCPUs (Intel Xeon).", "Our DFT code, DD-RSH-CAM's screened stand-in single point with band energies (18 atoms, 24 k-points, bands at 5 k-points): 84 s on 16 vCPUs (AMD EPYC).", "Our DFT code, r²SCAN single point (18 atoms, 40 k-points): 8 s on 4 vCPUs (AMD EPYC).", "Our DFT code, HSE06 single point with band energies (18 atoms, 24 k-points, bands at 5 k-points): 74 s on 16 vCPUs (AMD EPYC).", "Our DFT code, r²SCAN single point with band energies (18 atoms, 72 k-points, bands at 4 k-points): 12 s on 4 vCPUs (AMD EPYC).", "Our DFT code, r²SCAN DFPT Γ-point phonons, permittivity and Born charges with their ground state (18 atoms, 40 k-points, further k-points of its own for the field's response): 30 s on 16 vCPUs (AMD EPYC).", "pydefect, finite-size charge corrections, 15 runs: 2 to 3 s each on 4 vCPUs, summing to 39 s.", "Its runs, timed or not, include those on the perfect crystal, and the semilocal search for the defect's structures."]}}